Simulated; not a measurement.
{"formula": "CsAc(SeO3)2", "space_group": "C2/c", "property": "electric field gradients and quadrupole couplings", "method": {"name": "r²SCAN", "program": "dft", "known_error": "In our tests on 74 crystals, 83 quadrupole couplings of various elements lay typically 10% from the measured ones, and within 25% four times in five, though small ones can be far off."}, "notes": ["The gradients are for atoms at rest. Vzz is the tensor's principal value of largest size. A coupling is the size of eQVzz/h, for the isotope's tabulated quadrupole moment Q (Stone, IAEA, INDC(NDS)-0833, 2021). A site's number counts its element's sites in the structure's order.", "We haven't compared a gradient at Ac with measurement, so the known error doesn't cover it.", "The values leave out spin–orbit coupling.", "The remaining notes are on the crystal's structure and ground state.", "The gap in r²SCAN is typically 20 to 30% too narrow, by our tests."], "caution": "Some of these results are doubtful; see the notes after them.", "values": {"sites": {"Cs": {"Vzz_1e21_V_per_m2": -8.24, "asymmetry": 0.17, "isotope": "133Cs", "quadrupole_coupling_size_MHz": 0.683, "highest_NQR_line_MHz": 0.146}, "Ac": {"Vzz_1e21_V_per_m2": 16.6, "asymmetry": 0.9}, "Se": {"Vzz_1e21_V_per_m2": -34.8, "asymmetry": 0.19}, "O1": {"Vzz_1e21_V_per_m2": 13.1, "asymmetry": 0.08, "Vzz_axis": "towards a neighbouring Se", "isotope": "17O", "quadrupole_coupling_size_MHz": 8.13, "highest_NQR_line_MHz": 2.44}, "O2": {"Vzz_1e21_V_per_m2": 13.4, "asymmetry": 0.18, "Vzz_axis": "towards a neighbouring Se", "isotope": "17O", "quadrupole_coupling_size_MHz": 8.28, "highest_NQR_line_MHz": 2.47}, "O3": {"Vzz_1e21_V_per_m2": 13.7, "asymmetry": 0.13, "Vzz_axis": "towards a neighbouring Se", "isotope": "17O", "quadrupole_coupling_size_MHz": 8.47, "highest_NQR_line_MHz": 2.53}}}, "structure": {"cell": {"a": 9.131, "b": 11.167, "c": 8.163, "beta": 109.11}, "sites": [["Cs", "4e", 0, 0.1633, 0.25], ["Ac", "4e", 0, 0.5643, 0.25], ["Se", "8f", 0.2044, 0.1174, 0.7975], ["O", "8f", 0.1015, 0.3909, 0.076], ["O", "8f", 0.1784, 0.2622, 0.7353], ["O", "8f", 0.2221, 0.0424, 0.6249]], "relaxed_in": "r²SCAN", "starting_structure": "a calculated one from the Alexandria database"}, "ground_state": {"method": "r²SCAN", "program": "dft", "energy_above_hull_meV_per_atom": 7, "magnetic_order": "none"}, "notes_on_the_results": {"notes": ["By Löwdin's projections, O1's p orbital along the axis of Vzz holds 1.40 electrons, and the two across it 1.76 each on average; O2's p orbital along the axis of Vzz holds 1.39 electrons, and the two across it 1.76 each on average; O3's p orbital along the axis of Vzz holds 1.39 electrons, and the two across it 1.76 each on average. These counts move charge from anions to cations, so they compare only between sites with like neighbours, and to about 0.03 electron. In our tests such counts followed large changes of a gradient, but not always those of about 10%.", "Where the asymmetry is near 1, Vzz's sign and axis say little."]}, "run_times": {"this_property": ["r²SCAN single point with electric field gradients (20 atoms, 100 k-points): 24 s on 16 vCPUs (Intel Xeon).", "r²SCAN single point (20 atoms, 100 k-points): 32 s on 16 vCPUs (Intel Xeon).", "Together these used 15 vCPU-minutes."]}}